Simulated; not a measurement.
{"formula": "LiAsF6·H2O", "space_group": "Imma", "property": "electronic permittivity and Born charges", "method": {"name": "HSE06 perturbation theory, with the ions held, on the structure from r²SCAN", "program": "dft", "known_error": "In our tests of HSE06 on 19 crystals without moments, the electronic permittivity was typically 2% from the measured one, and at worst 35% too low, but no tested crystal was molecular or hydrogen-bonded."}, "notes": ["The indices and the reflectance, at normal incidence, hold well below the gap and above the vibrations, and the polarisability is by Clausius and Mossotti's relation. A single permittivity is a mean over directions, and the single index and the reflectance follow from the mean electronic permittivity. The principal indices are listed lowest first, and the birefringence is their spread.", "Tensors have x along a and y in the plane of a and b, and a Born tensor is that of the atom at its site's listed position, with a row for each direction of the field. An element's sites are numbered in the structure's order.", "The structure's stability wasn't tested in HSE06.", "The remaining notes are on the crystal's structure and ground state.", "The gap of a halide in r²SCAN is typically 25 to 35% too narrow, by our tests."], "values": {"electronic_permittivity": 1.92, "refractive_index": 1.39, "principal_refractive_indices": [1.381, 1.387, 1.393], "birefringence": 0.013, "reflectance_below_the_gap": 0.026, "electronic_polarisability_Å3_per_formula_unit": 6.69, "electronic_permittivity_tensor": [[1.91, 0, 0], [0, 1.94, 0], [0, 0, 1.92]], "born_charges_e": [{"site": "Li", "mean": 1.15, "tensor": [[1.13, 0, 0.16], [0, 1.24, 0], [-0.02, 0, 1.08]]}, {"site": "H", "mean": 0.49, "tensor": [[0.45, 0, 0], [0, 0.57, -0.1], [0, -0.14, 0.44]]}, {"site": "As", "mean": 3.93, "tensor": [[3.91, 0, 0], [0, 3.89, 0.03], [0, 0.23, 4.0]]}, {"site": "O", "mean": -0.86, "tensor": [[-0.98, 0, 0], [0, -0.92, 0], [0, 0, -0.69]]}, {"site": "F1", "mean": -0.85, "tensor": [[-0.59, 0, 0], [0, -0.7, 0.19], [0, 0.17, -1.26]]}, {"site": "F2", "mean": -0.87, "tensor": [[-0.95, -0.36, -0.11], [-0.35, -0.99, -0.14], [-0.09, -0.15, -0.69]]}]}, "structure": {"cell": {"a": 7.406, "b": 10.491, "c": 6.129}, "sites": [["Li", "4c", 0.25, 0.25, 0.25], ["H", "8h", 0, 0.1766, 0.5143], ["As", "4a", 0, 0, 0], ["O", "4e", 0, 0.25, 0.4181], ["F", "8h", 0, 0.0293, 0.7221], ["F", "16j", 0.1663, 0.1157, 0.035]], "relaxed_in": "r²SCAN", "starting_structure": "a calculated one from the Materials Project"}, "ground_state": {"method": "r²SCAN", "program": "dft", "energy_above_hull_meV_per_atom": 0, "magnetic_order": "none"}, "run_times": {"this_property": ["HSE06 single point (22 atoms, 16 k-points): 13 s on 16 vCPUs (Intel Xeon).", "HSE06 DFPT permittivity and Born charges with their ground state (22 atoms, 16 k-points, further k-points of its own for the field's response): 83 s on 16 vCPUs (Intel Xeon).", "Together these used 26 vCPU-minutes."]}}